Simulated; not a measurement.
{"formula": "PaCl5", "space_group": "C2/c", "property": "phonon spectrum", "method": {"name": "harmonic phonons by finite displacements in r²SCAN+rVV10", "program": "The DFT code for the forces and phonopy 4.13 for the interpolation, with our own scripts for the force constants and sums", "known_error": "In our tests of r²SCAN on insulators without moments, the highest optical frequency at Γ, without any longitudinal shift, was typically 1.3% from the measured one (91 crystals) and the entropy at 298 K 1.2% (62), with nine in ten within about 6 and 4%, but one soft polar mode was 30% too low."}, "notes": ["The force constants are from frozen waves at 6 distinct wavevectors, on a superlattice that is at least 13 Å across.", "The LO–TO splitting is from Born charges and ε∞ found by perturbation theory with r²SCAN.", "The optical frequencies at Γ are without the shift of the longitudinal modes.", "The sums over the modes are given whether or not the crystal survives to each temperature, and leave out anharmonicity and thermal expansion.", "An instability between the calculated wavevectors could be missed, as could a weak one to a uniform strain.", "The Debye temperature is that of a Debye spectrum with the same mean frequency, and can lie far from the usual one, which rests on the sound waves.", "Wavevectors q are in the reciprocal axes of the conventional cell. After ≡ comes the shortest equivalent one.", "The vibrations are calculated without spin–orbit coupling, which can shift them with such heavy atoms.", "The remaining notes are on the crystal's structure and ground state.", "Few compounds of Pa have been made, so a missing competing phase is likelier than usual.", "Where empty 5f levels set the gap, that in r²SCAN+rVV10 can be far narrower than a hybrid functional's, and we haven't tested it against measurement.", "With spin–orbit coupling a gap in r²SCAN+rVV10 is usually too narrow, so it needn't be nearer the real one than the gap without."], "caution": "Some of these results are doubtful; see the notes after them.", "structure": {"cell": {"a": 7.883, "b": 11.307, "c": 8.41, "beta": 106.9}, "sites": [["Pa", "4e", 0, 0.0727, 0.25], ["Cl", "4e", 0, 0.2939, 0.25], ["Cl", "8f", 0.0097, 0.131, 0.9374], ["Cl", "8f", 0.1717, 0.4326, 0.6573]], "relaxed_in": "r²SCAN+rVV10", "starting_structure": "a measured one from the Crystallography Open Database"}, "values": {"has_imaginary_modes": false, "highest_frequency_cm-1": 383, "optical_frequencies_at_gamma_cm-1": [29, 37, 41, 42, 50, 64, 74, 78, 80, 96, 99, 104, 106, 106, 114, 118, 118, 125, 130, 183, 204, 206, 218, 234, 258, 273, 277, 313, 320, 346, 353, 354, 357], "highest_longitudinal_frequency_at_gamma_cm-1": 382, "frequencies_at_zone_boundary_cm-1": {"q = (1, 0, 0) ≡ (0, 1, 0)": [15, 29, 36, 44, 48, 51, 53, 55, 71, 73, 77, 82, 97, 99, 100, 100, 102, 113, 115, 118, 119, 122, 184, 205, 206, 224, 234, 257, 274, 278, 324, 341, 345, 352, 354, 355], "q = (1/2, 1/2, 1/2)": [15, 25, 32, 41, 47, 48, 55, 62, 77, 77, 78, 80, 95, 100, 107, 109, 116, 116, 117, 119, 120, 123, 199, 201, 211, 217, 254, 255, 270, 273, 314, 322, 350, 351, 367, 367], "q = (1/2, 1/2, 0)": [22, 24, 31, 34, 36, 48, 53, 54, 63, 76, 80, 85, 94, 95, 99, 103, 107, 113, 117, 122, 123, 124, 184, 204, 206, 221, 233, 257, 273, 276, 317, 319, 350, 353, 357, 380], "q = (0, 0, 1/2)": [24, 24, 29, 29, 35, 35, 56, 56, 70, 70, 82, 82, 96, 96, 111, 111, 117, 117, 122, 122, 125, 125, 201, 201, 218, 218, 256, 256, 283, 283, 316, 316, 350, 350, 357, 357], "q = (1, 0, 1/2) ≡ (0, 1, 1/2)": [30, 30, 44, 44, 50, 50, 62, 62, 72, 72, 81, 81, 97, 97, 102, 102, 114, 114, 115, 115, 123, 123, 199, 199, 215, 215, 256, 256, 268, 268, 328, 328, 352, 352, 354, 354]}, "dispersion_cm-1": {"(ζ, 0, 0)": {"ζ = 0": [0, 0, 0, 29, 37, 41, 42, 50, 64, 74, 78, 80, 96, 99, 104, 106, 106, 115, 118, 119, 125, 130, 183, 204, 206, 218, 233, 258, 273, 277, 313, 320, 353, 355, 357, 383], "ζ = 1/2*": [24, 27, 29, 30, 35, 50, 53, 53, 67, 73, 82, 85, 95, 97, 98, 101, 109, 114, 116, 120, 123, 125, 184, 204, 206, 220, 233, 257, 273, 277, 316, 321, 351, 353, 355, 380], "ζ = 1": [15, 29, 36, 44, 48, 51, 53, 55, 71, 73, 77, 82, 97, 99, 100, 100, 102, 113, 115, 118, 119, 122, 184, 205, 206, 224, 234, 257, 274, 278, 324, 341, 345, 352, 354, 355]}, "(0, ζ, 0)": {"ζ = 0": [0, 0, 0, 29, 37, 41, 42, 50, 64, 74, 78, 80, 96, 99, 106, 106, 106, 114, 118, 118, 125, 130, 183, 204, 206, 224, 233, 258, 273, 285, 313, 333, 346, 353, 357, 361], "ζ = 1/2*": [10, 19, 28, 38, 41, 45, 49, 52, 66, 74, 77, 79, 98, 99, 100, 104, 105, 113, 116, 118, 123, 126, 184, 204, 206, 225, 234, 257, 273, 281, 319, 336, 346, 352, 357, 359], "ζ = 1": [15, 29, 36, 44, 48, 51, 53, 55, 71, 73, 77, 82, 97, 99, 100, 100, 102, 113, 115, 118, 119, 122, 184, 205, 206, 224, 234, 257, 274, 278, 324, 341, 345, 352, 354, 355]}, "(0, 0, ζ)": {"ζ = 0": [0, 0, 0, 29, 37, 41, 42, 50, 64, 74, 78, 88, 96, 99, 104, 106, 114, 118, 118, 125, 125, 130, 192, 206, 218, 233, 258, 264, 273, 277, 313, 320, 351, 353, 355, 357], "ζ = 1/4*": [14, 15, 27, 32, 36, 39, 50, 54, 61, 74, 78, 90, 92, 98, 106, 108, 117, 118, 120, 124, 124, 128, 195, 204, 216, 229, 257, 258, 279, 281, 314, 319, 350, 351, 356, 357], "ζ = 1/2": [24, 24, 29, 29, 35, 35, 56, 56, 70, 70, 82, 82, 96, 96, 111, 111, 117, 117, 122, 122, 125, 125, 201, 201, 218, 218, 256, 256, 283, 283, 316, 316, 350, 350, 357, 357]}}, "density_of_states": {"bin_width_cm-1": 20, "percent_of_modes": [2, 8, 11, 8, 10, 15, 7, 0, 0, 3, 7, 3, 4, 5, 0, 3, 3, 8, 3, 0]}, "mean_frequency_cm-1": 158, "mean_frequency_by_element_cm-1": {"Pa": 114, "Cl": 166}, "debye_temperature_of_the_mean_frequency_K": 302, "widest_gap_cm-1": 53, "branch_groups": [{"branches": 22, "range_cm-1": [0, 130], "kinetic_energy_percent": {"Cl": 78, "Pa": 22}}, {"branches": 8, "range_cm-1": [183, 287], "kinetic_energy_percent": {"Cl": 94}}, {"branches": 6, "range_cm-1": [313, 383], "kinetic_energy_percent": {"Cl": 88, "Pa": 12}}], "zero_point_energy_meV_per_atom": 29.3, "vibrational_free_energy_meV_per_atom": {"50 K": 28, "100 K": 21, "200 K": -5, "298 K": -41, "600 K": -195, "1000 K": -458}, "vibrational_entropy_J_per_K_mol_atoms": {"50 K": 8.1, "100 K": 17.4, "200 K": 30.8, "298 K": 39.9, "600 K": 56.7, "1000 K": 69.3}, "isochoric_heat_capacity_J_per_K_mol_atoms": {"50 K": 10.4, "100 K": 16.6, "200 K": 21.7, "298 K": 23.3, "600 K": 24.5, "1000 K": 24.8}, "isochoric_specific_heat_at_298_K_J_per_g_K": 0.343, "mean_on_site_force_constant_N_per_m": {"Pa": 321, "Cl": 82}, "rms_displacement_along_one_axis_at_298_K_Å": null, "rms_displacement_along_one_axis_at_0_K_Å": null, "rms_displacement_by_axis_at_298_K_Å": null}, "ground_state": {"method": "r²SCAN+rVV10", "program": "dft", "energy_above_hull_meV_per_atom": 0, "magnetic_order": "none"}, "notes_on_the_results": {"notes": ["No mode is imaginary at the wavevectors that were calculated. Between them the interpolation dips to 4i cm⁻¹ in a few modes, which is probably its own error. Calculated directly at q = (2/3, 0, −2/3), where it gave 4i, the lowest mode is 11 cm⁻¹.", "The zone's boundary is listed only where a wave doubles the cell. The softest mode there has 58% of its kinetic energy on Pa and 42% on Cl.", "The displacements are unsettled and may be far off, and the sums at 50 to 200 K are less sure than the rest, since they rest on the longest waves, which the interpolation makes too soft.", "The dispersion's lines are in the reciprocal axes of the conventional cell, and run from Γ up to the wave that doubles the primitive cell. A point with * is interpolated, which is least sure for the lowest branches, and can make a real mode imaginary. At ζ = 0 the longitudinal modes have their shift for that direction. Here the interpolation may well make the lowest modes too soft."]}, "run_times": {"this_property": ["r²SCAN+rVV10 single point, 2 runs (12 atoms): 16 s (4×4×4 k-mesh) and 17 s (72 k-points) on 4 vCPUs (AMD EPYC).", "r²SCAN+rVV10 single point, 104 runs: from 8 s (12 atoms, 4×4×4 k-mesh) to 38 s (36 atoms, 24 k-points) on 16 vCPUs (AMD EPYC), summing to 35 min.", "r²SCAN DFPT permittivity and Born charges with their ground state (12 atoms, 45 k-points, 96-point k-mesh for the field's response in a reduced basis, 192-point k-mesh for the sum of the electric susceptibility): 2.8 min on 16 vCPUs (AMD EPYC).", "phonopy, phonon spectrum and thermal properties from given force constants (12 atoms): 3 s on 4 vCPUs (AMD EPYC).", "phonopy, phonon density of states from given force constants (12 atoms): 2 s on 4 vCPUs (AMD EPYC).", "phonopy, phonon dispersion from given force constants (12 atoms): 1 s on 4 vCPUs (AMD EPYC).", "Together these used 10 vCPU-hours."]}}